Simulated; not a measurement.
{"formula": "ErSF", "space_group": "P4/nmm", "property": "orbital make-up of the electronic states", "method": {"name": "r²SCAN, with Löwdin's projections of the states", "program": "our DFT code", "known_error": "In our tests on 61 crystals, our DFT code and VASP agreed within 0.05 eV on a centre and 1 point on a share nine times in ten, but another choice of orbitals often changes a share by 10 to 60% of itself, and typically moves a centre by 0.1 eV, or by 0.3 for an early metal's d and 0.7 for a metal's p."}, "notes": ["Our DFT code projects the states on free atoms' orbitals, made orthogonal by Löwdin's method, and our own script averages over energy, so counts and shares are approximate.", "A shell's centre is the mean energy of the middle 80% of its filled states, over all its element's atoms, and its marks are the means around their 10% and 90% points. Its count includes its share of the bonds, so a formally empty shell has one too.", "What a shell has below the lowest energy that is counted, as in the 2s bands of N, O and F, is left out, so its count can be short.", "Energies are from the valence-band top, and states are counted down to −12 eV. A shell may have gaps between its marks, so its centre is a mean and needn't be a level. Weight in a distant band can pull a mark far out, and the centre too.", "The shares of the highest filled and the lowest empty state are means over any states that are degenerate with them. Those within 0.3 eV can differ, since a flatter band nearby can outweigh that state.", "The rest of the states lies in shells that aren't named, such as most elements' outer s, or in no orbital, as between the atoms. Most metals' empty p shells aren't projected on, so their neighbours' counts and shares take in part of that weight.", "The d shell of Er is wide enough to take in part of the neighbours' states, so its weight in the filled states can be too high.", "The remaining notes are on the crystal's structure and ground state.", "Er is calculated as trivalent, with its 4f electrons held in the core, so their moment and levels are left out. Its PAW file is pslibrary's, regenerated with an added f projector that was set by agreement with VASP.", "The gap in r²SCAN is typically 20 to 30% too narrow, by our tests."], "caution": "The crystal's structure or ground state is in some doubt; see the notes after the results.", "structure": {"origin_choice": 2, "cell": {"a": 3.722, "c": 6.759}, "sites": [["Er", "2c", 0.25, 0.25, 0.2258], ["S", "2c", 0.25, 0.25, 0.645], ["F", "2a", 0.75, 0.25, 0]], "relaxed_in": "r²SCAN", "starting_structure": "a measured one from the Crystallography Open Database"}, "values": {"filled_shells": {"Er 5d": {"electrons_per_atom": 1.5, "centre_eV": -4.07, "lower_mark_eV": -10.6, "upper_mark_eV": -1.0}, "S 3p": {"electrons_per_atom": 4.7, "centre_eV": -1.95, "lower_mark_eV": -3.6, "upper_mark_eV": -0.6}, "F 2p": {"electrons_per_atom": 5.6, "centre_eV": -6.1, "lower_mark_eV": -7.0, "upper_mark_eV": -4.7}}, "shares_within_0.3_eV_of_the_valence_band_top_percent": {"S 3p": 87, "Er 5d": 6, "F 2p": 3, "the rest": 5}, "shares_within_0.3_eV_of_the_conduction_band_bottom_percent": {"Er 5d": 87, "S 3p": 2, "the rest": 11}, "shares_of_the_highest_filled_state_percent": {"S 3p": 93, "Er 5d": 3, "F 2p": 1, "the rest": 2}, "shares_of_the_lowest_empty_state_percent": {"Er 5d": 89, "the rest": 11}}, "ground_state": {"method": "r²SCAN", "program": "our DFT code", "energy_above_hull_meV_per_atom": 0, "magnetic_order_without_4f_moments": "none"}, "notes_on_the_results": {"notes": ["The remaining notes are on the crystal's structure and ground state.", "Learned potentials relaxed some other structures of this formula and put them higher, and DFT didn't calculate them, so one may still be lower."]}, "run_times": {"this_property": ["Our DFT code, r²SCAN single point with density of states (6 atoms, 196 k-points, 1,800-point k-mesh for the density of states): 14 s on 4 vCPUs (AMD EPYC)."]}}